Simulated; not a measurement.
{"title": "Selective deposition: Ru(PhEt)(Et-chd) [(1-ethyl-1,4-cyclohexadiene)(ethylbenzene)ruthenium] on a layer of the inhibitor SiMe₃(NMe₂) [(dimethylamino)trimethylsilane] on bare Ru(0001)", "layer": {"each_molecule_binds_by": "SiMe₃(NMe₂) → SiC₅H₁₄N* + ½ H₂", "molecules_in_the_full_cell": 3, "molecules_per_nm2": 1.9, "note": "The layer is taken as given here, whether or not it would form and last at a process's temperature."}, "notation": "A star marks what is bound to the surface, and an inhibitor's group is written as its formula in square brackets.", "series": [{"series": "Selective deposition: Ru(PhEt)(Et-chd) [(1-ethyl-1,4-cyclohexadiene)(ethylbenzene)ruthenium] on a layer of SiMe₃(NMe₂) [(dimethylamino)trimethylsilane] on each surface", "what_changes": "the surface"}, {"series": "Selective deposition: each precursor on a layer of SiMe₃(NMe₂) [(dimethylamino)trimethylsilane] on bare Ru(0001)", "what_changes": "the precursor"}, {"series": "Selective deposition: Ru(PhEt)(Et-chd) [(1-ethyl-1,4-cyclohexadiene)(ethylbenzene)ruthenium] on a layer of each inhibitor on bare Ru(0001)", "what_changes": "the inhibitor"}], "method": {"slab": "The slab was cut from the bulk crystal, with 4 atomic layers. The lowest 2 are held at the bulk's places. Its pattern was then repeated in a wider cell. Learned potentials proposed the layer's packing. For this record DFT relaxed all but the 50 held atoms of the slab's 163 (Ru₁₀₀Si₃C₁₅H₄₂N₃), in a periodic cell of 13.49 by 13.49 Å at 120° (1.57 nm²) that is 30 Å high. Those atoms and that height are the full layer's.", "dft": "Plane-wave PAW DFT, with a cutoff of 510 eV (around which the plane waves fade out), a 2×2 mesh of k-points shifted from Γ by 0.5 and 0.5 of a step, Gaussian smearing of 0.2 eV and a dipole correction. Each gas is one molecule in a box, at the same cutoff. Structures were converged on r²SCAN+rVV10's own forces, to 0.05 eV/Å, or at worst 0.1, unless a doubt says otherwise, by our optimiser, in which a learned potential only chooses the next point. Each energy is then a single point with a search for lower electronic states, magnetic ones included. The values in optB88-vdW and rev-vdW-DF2 are such single points on r²SCAN+rVV10's structures, and not those methods' own minima or saddles.", "search": "The structures were proposed by the potential PET-MAD (PET-MAD-S 1.6, learned from r²SCAN without spin), with D3(BJ) added. For binding, the whole precursor was dropped on the layer from up to 30 starts, and the lowest were briefly annealed with the layer. A reaction's own start counts as bound too, unless the potential's way in to it has a hump that would hinder it. A lower start behind such a hump is noted, or listed as a reaction if it binds by over 1.8 eV. Each search's energies count from the lowest, in DFT, of a few forms of the layer alone, among them any lower one that it had itself made. These reactions were searched, unless a note says otherwise: the sort that is fastest on the clean face and up to two others, at the roomiest places that the layer leaves, and the likeliest of a few sorts of attack on the inhibitor. For each, the precursor was lowered into the layer from up to 30 starts, held with its bonds half made, and annealed. The lowest structures were climbed to saddles, or scanned along those bonds. Where the top was low, the precursor was also drawn back out by stages, to look for a higher point on its way in. DFT then converged the best path's top and its products, but didn't follow the path between them. A saddle has a negative curvature in DFT along the reacting bonds, and may have soft unstable motions besides. Where none was reached, the top is a structure that springs held, without the springs' energy, which can lie above or below the true saddle. Where the way in has a top too, the values are for the one whose free energy at 500 K is estimated to be higher, and each rate takes whichever is higher by its own method and temperature. Where the best pose bound unusually weakly in DFT, and had disturbed the layer or bonded to it, the precursor was also dropped on the undisturbed layer, and that pose is given if it's clearly lower. A second learned potential also annealed some of the best structures, and its structure is used where DFT found that clearly lower. A lower pose or path, or another reaction altogether, may exist.", "states": "All of these are r²SCAN+rVV10's, unless a key names another method. An atom's number is its place in the cell, and a bonded neighbour is any atom within about 1.3 times the sum of the covalent radii, which at a saddle can be a mere contact. Energies count from the surface before the step, with any arriving gas far away. The dipole is the whole cell's, and is positive where its positive end is on top. The room above a site is the mean distance to the inhibitors' nearest heavy atom from points 1.5, 3 and 4.5 Å above it, each counted up to 6 Å. Positions are those of the precursor and the atoms that hold it, with the vacuum along +z.", "rates": "Rates are by transition-state theory, from each named method's energies on r²SCAN+rVV10's structures, with a value for each temperature. The spread is the range of the methods' logarithms. rev-vdW-DF2 and optB88-vdW are close kin, so their agreement shows little. Gases are ideal, with their translation, rigid rotation, symmetry number and spin. Vibrations from the clean face are r²SCAN+rVV10's harmonic ones for the same sort of state without the inhibitor, so they leave out any entropy that crowding takes. Estimated vibrations come from a rule of ours, which turns a gas's rigid motions into soft vibrations and is fitted to calculated ones, so their prefactors are only typical ones. On 919 calculated states, most of them outside that fit, it misses the free energy's thermal part by 12% on average (about 13-fold in a rate at 280 °C), and by far more with bulky ligands, so it's shifted to match a like calculated state where there is one. For a bulky precursor that is bonded or reacting on an insulator's layer, that shift instead comes from fits of ours to how tightly its structure is held, made on about 4,000 calculated states. With each face left out in turn, they miss those states' thermal part by 5% on average (about threefold in a rate at 250 °C). They're less sure in the most crowded states, and at a top that is no saddle. On a conductor's layer the same fits are used, and are less sure, since they were made on insulators. They're corrected there by half of their mean miss on the clean face, for that precursor or else for others. Every site is taken to cover 0.2 nm², to match the calculated one, to ignore its neighbours and to trap each molecule that strikes it while it's empty. Desorption follows from that by detailed balance. “At once” marks a constant over kT/h, about 10¹³ s⁻¹, where this theory fails and no spread is given. A reaction's rate is how fast an unreacted site is converted for good, if that were its only reaction. A product can fall back until its by-product leaves, or until a further step uses it up, which is assumed to take a second. Only the time that a site spends unreacted is counted, so a rate can exceed that step's. The rate includes the wait for a molecule, so it can't exceed the collisions, and methods that all reach that limit may still differ on the barrier. Tunnelling, other conformers and a weakly bound molecule's free gliding are left out, so the spread isn't the whole error. These are single steps on an ideal face, and not rates of growth."}, "known_errors": ["This method's transition states missed our check against measurements: r²SCAN+rVV10 put 18 of 19, mostly of small molecules on silicon and metals, lower against the gas than experiments do, and was off by 0.38 eV on average (76% of their mean size, or 3.7 decades in a rate at 250 °C), and rev-vdW-DF2 by 0.30 eV (59%). A second check judged r²SCAN+rVV10's mean errors by pass marks that we fixed beforehand. Its measurements are mostly of small molecules, and its desorptions mostly of weakly bound ones, near 200 K. The 55 free-energy barriers to desorption from metals were 22% off, mostly too high, which passes, but is no better than guessing one value for all (rev-vdW-DF2 was 30% off, mostly too low, and misses). Without Au and Ag r²SCAN+rVV10's error is 32%, which would miss. The 31 on bare oxides and graphite were 18% off, which passes (rev-vdW-DF2 was 29% off, and misses). The 20 prefactors of desorption were 1.5 decades off, mostly too high, which only just passes, but is no better than guessing one value for all. The 16 free-energy barriers to a first reaction on metals were 26% off, mostly too low, which misses (rev-vdW-DF2 was 26% off, mostly too low, and misses). The 14 free-energy barriers to a layer's decomposition on metals were 51% off, mostly too high, which misses, and is no better than guessing one value for all (rev-vdW-DF2 was 50% off, and misses). The worst was four times too high, in a perfect layer that left its fragments no free site, and 3 more layers gave no value. The 10 chances that a precursor reacts at a collision were 4.2 decades off, too high in 8, which misses, and is no better than guessing one value for all (rev-vdW-DF2 was 4.0 decades off, too high in 8, and misses). About half of those references are our estimates from the dose that saturates a face, whereas the calculation is for its best site. The 12 chances that H₂ or CH₄ reacts at a collision with a metal were 1.6 decades off, too high in 12, which passes (rev-vdW-DF2 was 1.0 decades off, too high in 10, and passes). The 43 full layers' densities were 27% off, which misses. On metals the outcome was right for 42 of 43 molecules that react on heating, and 18 of 27 that leave whole, which misses. Another 5 of its slowest cases hadn't ended. No rate was checked for a precursor of Mo, Ru or Hf, on a native oxide, or for any precursor on a layer.", "The layer is one packing in a small periodic cell, on an ideal slab, and a missing molecule repeats in every cell. A real layer has a range of gaps, and boundaries and dirt, and can spread aside to make room. A co-reactant can also change it, as by hydrolysing a silane's remaining ligands. So these numbers don't say whether a real film grows. No barrier in a layer has been checked against a measurement.", "Forty cases on layers were searched again, from another seed and with twice the effort. In r²SCAN+rVV10, 76 bound states moved by 0.06 eV on average (5% of the binding), and three were lower by 0.2 to 0.9 eV. 126 reactions' tops moved by 0.15 eV (13% of their mean distance from the gas's level): 12 were lower by 0.2 to 1.3 eV, and 14 higher by 0.2 to 1.0. So the fastest rate at 250 °C moved over a hundredfold on 17 of 75 faces. Both searches share their potentials and their rules for sites, and can miss the same path.", "Outside the rates, energies are electronic ones, extrapolated to no smearing, with no zero-point, thermal or entropy terms and no spin–orbit coupling. They hold for this slab and coverage, and the slab's size wasn't varied for this case.", "These are calculated steps on ideal slabs, and no forecast of whether or where a film grows, even where the methods agree. A rule that we built on such steps called 22 of 50 published cases of selective deposition rightly (44%), where always saying “no selectivity” gets 25."], "on_the_full_layer": {"the_layer_alone": {"room_above_the_roomiest_site_Å": 3.2, "work_function_eV": 3.06, "dipole_e_Å": 1.83}, "binding": {"value": {"quantity": "adsorption energy of the whole precursor, which is negative where it binds", "eV": {"r²SCAN+rVV10": -0.78, "optB88-vdW": -0.95, "rev-vdW-DF2": -0.66}, "agreement": "The slab's 3 methods with dispersion agree on the sign, and span 0.29 eV, or 37% of r²SCAN+rVV10's value."}, "held_by": "no bond or hydrogen bond, going by distances", "shortest_distances_Å": {"its H to an inhibitor's H": 2.23}, "height_of_its_Ru_above_the_undisturbed_layer's_highest_heavy_atom_Å": 2.5, "bader_charge_of_the_bound_molecule_e": 0.0}, "reactions": [{"sort": "scission of its Ru–Et-chd bond", "equation": "Ru(PhEt)(Et-chd) → Ru(PhEt)* + Et-chd*"}], "not_searched": ["No attack on the inhibitor was searched, since none of the usual sorts suits it and this precursor."], "rates": {"celsius": [150, 250, 350], "gas_pressure_Pa": 10, "log10_collisions_with_a_site_per_second": [4.2, 4.1, 4.1], "the_whole_molecule": {"vibrations": "estimated", "entropy_of_adsorption_J_per_mol_K_at_250_C_and_1_bar": -214, "desorption": {"log10_prefactor_per_second_at_250_C": 19.1, "arrhenius_activation_energy_eV_at_250_C": {"r²SCAN+rVV10": 0.66, "optB88-vdW": 0.83}, "log10_rate_constant_per_second": {"r²SCAN+rVV10": [11.1, 12.7, "at once"], "rev-vdW-DF2": [12.5, "at once", "at once"], "optB88-vdW": [9.1, 11.0, 12.3], "spread": [3.4, null, null]}}, "log10_share_of_sites_taken_if_it_did_not_react": {"r²SCAN+rVV10": [-7.0, -8.6, -9.6], "rev-vdW-DF2": [-8.3, -9.7, -10.5], "optB88-vdW": [-5.0, -6.9, -8.2], "spread": [3.3, 2.8, 2.3]}}, "reactions": [{"equation": "Ru(PhEt)(Et-chd) → Ru(PhEt)* + Et-chd*"}]}}, "on_the_layer_with_one_molecule_missing": {"the_layer_alone": {"room_above_the_roomiest_site_Å": 5.8, "work_function_eV": 3.49, "dipole_e_Å": 1.47}, "binding": {"value": {"quantity": "adsorption energy of the whole precursor, which is negative where it binds", "eV": {"r²SCAN+rVV10": -1.73, "optB88-vdW": -1.22, "rev-vdW-DF2": -1.19}, "agreement": "The slab's 3 methods with dispersion agree on the sign, and span 0.54 eV, or 31% of r²SCAN+rVV10's value."}, "held_by": "bonding of its C to the face's Ru, bonding of its Ru to the face's Ru and bonding of its H to the face's Ru", "shortest_distances_Å": {"its Ru to the face's Ru": 2.69, "its C to the face's Ru": 2.15}, "height_of_its_Ru_above_the_undisturbed_layer's_highest_heavy_atom_Å": -2.3, "bader_charge_of_the_bound_molecule_e": -0.71}, "reactions": [{"sort": "scission of its Ru–Et-chd bond", "equation": "Ru(PhEt)(Et-chd) → Ru(PhEt)* + Et-chd*"}], "not_searched": ["No attack on the inhibitor was searched, since none of the usual sorts suits it and this precursor."], "rates": {"celsius": [150, 250, 350], "gas_pressure_Pa": 10, "log10_collisions_with_a_site_per_second": [4.2, 4.1, 4.1], "the_whole_molecule": {"vibrations": "estimated", "entropy_of_adsorption_J_per_mol_K_at_250_C_and_1_bar": -264, "desorption": {"log10_prefactor_per_second_at_250_C": 21.7, "arrhenius_activation_energy_eV_at_250_C": {"r²SCAN+rVV10": 1.68, "rev-vdW-DF2": 1.14, "optB88-vdW": 1.17}, "log10_rate_constant_per_second": {"r²SCAN+rVV10": [1.6, 5.5, 8.1], "rev-vdW-DF2": [8.1, 10.7, 12.5], "optB88-vdW": [7.8, 10.4, 12.2], "spread": [6.5, 5.2, 4.4]}}, "log10_share_of_sites_taken_if_it_did_not_react": {"r²SCAN+rVV10": [0.0, -1.4, -4.0], "rev-vdW-DF2": [-4.0, -6.6, -8.4], "optB88-vdW": [-3.6, -6.3, -8.1], "spread": [4.0, 5.2, 4.4]}}, "reactions": [{"equation": "Ru(PhEt)(Et-chd) → Ru(PhEt)* + Et-chd*"}]}}, "run_times": ["annealing of the layer with the learned potential PET-MAD and D3(BJ), 2 runs (142 to 163 atoms): 579 to 764 s each on 16 vCPUs (Intel Xeon).", "search for the precursor's poses on the layer with the learned potential PET-MAD and D3(BJ), 2 runs (181 to 202 atoms): 1,004 to 1,246 s each on 16 vCPUs (AMD EPYC).", "search for the precursor's reaction in the layer with the learned potential PET-MAD and D3(BJ), 2 runs (181 to 202 atoms): 4,792 to 4,865 s each on 16 vCPUs (AMD EPYC).", "r²SCAN+rVV10 relaxation of a molecule in the DFT code, with the learned potential PET-MAD choosing the steps (39 atoms): 51 s on 16 vCPUs (AMD EPYC).", "r²SCAN+rVV10 single point of a molecule in the DFT code, with a search for lower electronic states (39 atoms): 48 s on 16 vCPUs (AMD EPYC).", "r²SCAN+rVV10 relaxation, with the learned potential PET-MAD choosing the steps, 13 runs (142 to 202 atoms): 102 to 1,417 s each on 16 vCPUs (AMD EPYC, Intel Xeon).", "anneals by molecular dynamics, and relaxations with a learned potential, and not DFT, 5 runs (181 to 202 atoms): 146 to 208 s each on one shared H100.", "r²SCAN+rVV10 single point, with a search for lower electronic states, 9 runs (142 to 202 atoms): 1,708 to 4,473 s each on 16 vCPUs (AMD EPYC, Intel Xeon).", "r²SCAN+rVV10 held relaxation, with the learned potential PET-MAD choosing the steps, 4 runs (181 to 202 atoms): 393 to 993 s each on 16 vCPUs (AMD EPYC).", "rev-vdW-DF2 single point, with a search for lower electronic states, 9 runs (142 to 202 atoms): 678 to 1,859 s each on 16 vCPUs (AMD EPYC, Intel Xeon).", "optB88-vdW single point, with a search for lower electronic states, 9 runs (142 to 202 atoms): 829 to 1,797 s each on 16 vCPUs (AMD EPYC, Intel Xeon).", "rev-vdW-DF2 single point of a molecule in the DFT code, with a search for lower electronic states (39 atoms): 24 s on 16 vCPUs (AMD EPYC).", "optB88-vdW single point of a molecule in the DFT code, with a search for lower electronic states (39 atoms): 28 s on 16 vCPUs (AMD EPYC).", "search for the precursor's poses on the undisturbed layer with the learned potential PET-MAD and D3(BJ) (202 atoms): 484 s on 16 vCPUs (AMD EPYC)."]}